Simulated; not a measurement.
{"formula": "AgSnF5", "space_group": "C2/c", "property": "surface energy and band edges", "of": {"face": "(1 0 -2)", "termination": "F, with AgSnF3 at 0.16 Å beneath it as cut"}, "method": {"name": "r²SCAN on a slab, with HSE06 for the band edges that are marked so", "program": "dft", "known_error": "In our tests on ten faces, ionisation energies were on average 0.4 eV off in HSE06 and 0.8 in r²SCAN, and up to 1.1 and 1.7 too low (MgO), and seven faces' affinities 0.3 and 0.4 eV off on average, and up to 0.9 and 1.2; the surface energy is untested."}, "notes": ["The cut breaks 7.1 Ag–F (2.48 to 2.60 Å) and 3.5 Sn–F (2.05 Å) bonds per nm², for the two new faces together.", "The slab is bare and stoichiometric. A learned potential (PET-OMat) chose its cut and starting positions, from which r²SCAN relaxed it, with its middle held. A reconstruction may have been missed.", "The values leave out spin–orbit coupling.", "The remaining notes are on the crystal's structure and ground state.", "r²SCAN puts Cu's and Ag's filled d levels too high, so such a compound's gap is typically 1 to 2 eV too narrow, and can close."], "caution": "The crystal's structure or ground state is in some doubt; see the notes after the results.", "structure": {"cell": {"a": 9.196, "b": 6.722, "c": 8.168, "beta": 113.82}, "sites": [["Ag", "4e", 0, 0.5148, 0.25], ["Sn", "4a", 0, 0, 0], ["F", "4e", 0, 0.9694, 0.25], ["F", "8f", 0.0455, 0.2842, 0.503], ["F", "8f", 0.2248, 0.0607, 0.1089]], "relaxed_in": "r²SCAN", "starting_structure": "a calculated one from the Open Quantum Materials Database", "slab": {"atoms": 126, "thickness_A": 18.4, "surface_cell": {"a": 6.72, "b": 16.84, "gamma": 90.0}}}, "values": {"surface_energy_J_per_m2": 0.42, "ionisation_energy_eV": 6.72, "electron_affinity_eV": 4.88, "ionisation_energy_hse06_eV": 7.76, "electron_affinity_hse06_eV": 4.49, "gap_at_face_eV": 1.84, "tensile_surface_stress_averaged_over_directions_N_per_m": 0.4, "outer_atoms_move_out_from_slab_middle_A": {"F": -0.14}}, "ground_state": {"method": "r²SCAN", "program": "dft", "energy_above_hull_meV_per_atom": 2, "magnetic_order": "none"}, "notes_on_the_results": {"notes": ["The remaining notes are on the crystal's structure and ground state.", "The crystal's relaxation moved far from the starting structure."]}, "run_times": {"this_property": ["The learned potential PET-OMat, first guess at the structure, which DFT may not use (14 atoms): 24 s on 4 vCPUs (Intel Xeon).", "The learned potential PET-OMat, screening and relaxations of candidate slabs, 3 runs (at most 128 atoms): from 1.9 min (1 face) to 11 min (15 faces) on 16 vCPUs, summing to 15 min.", "r²SCAN relaxation in a fixed cell, 8 runs (cell with vacuum): from 19 s (28 atoms, 6 k-points, 5 steps) to 2.2 min (84 atoms, 3 k-points, 8 steps) on 16 vCPUs (Intel Xeon), summing to 8.2 min.", "r²SCAN single point, 9 runs (cell with vacuum): from 11 s (28 atoms, 12 k-points) to 71 s (126 atoms, 6 k-points) on 16 vCPUs (Intel Xeon), summing to 4.7 min.", "r²SCAN single point, 5 runs: from 11 s (14 atoms, 54 k-points) to 74 s (28 atoms, 6 k-points, cell with vacuum) on 4 vCPUs (Intel Xeon), summing to 2.5 min.", "r²SCAN single point with band energies, 4 runs (cell with vacuum): from 46 s (42 atoms, 12 k-points, bands at 29 k-points) to 3.8 min (126 atoms, 6 k-points, bands at 14 k-points) on 16 vCPUs (Intel Xeon), summing to 6.6 min.", "r²SCAN single point with band energies, 2 runs (14 atoms, bands at 1 k-point): 11 s (45 k-points) and 14 s (48 k-points) on 4 vCPUs (Intel Xeon).", "HSE06 single point, 4 runs: from 25 s (14 atoms, 48 k-points) to 2.6 min (84 atoms, 2 k-points, cell with vacuum) on 16 vCPUs (Intel Xeon), summing to 5.0 min.", "Together these used 11 vCPU-hours.", "These runs were for 4 cuts of its faces together."]}}